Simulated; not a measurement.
{"formula": "La2MgTiO6", "space_group": "P2_1/c", "property": "the electronic and static permittivities, Born charges and optical vibrations at Γ", "method": {"name": "the dielectric response, starting from the crystal as relaxed in BLYP", "program": "our DFT code", "run_in": "BLYP", "as_run": ["Our DFT code calculated the response to a field and the vibrations at Γ by perturbation theory in BLYP, for the relaxed crystal."], "by_quantity": ["birefringence: BLYP, of the electrons alone, at long wavelengths; in size", "refractive index: BLYP, of the electrons alone, at long wavelengths"], "in_general": "Perturbation theory gives the electronic permittivity and, except in most magnets, the Born charges. Where it can't take the ground state's functional, another stands in. Harmonic vibrations give the ions' part. Against measurements, r²SCAN's electronic permittivity was typically 5% off (HSE06's 2%), at worst 31% high or 66% low, and the top frequency 3%. Across 120 crystals, r²SCAN's static permittivity was typically 4% off below 20, and 21% above. Our DFT code gives the electrons' response and force constants. A repeat uses VASP. Our own scripts take slopes where runs give only forces or Berry phases, impose symmetry and sum rules, find the modes, and apply Gonze and Lee's formulas."}, "notes": ["Our DFT code calculated the response to a field and the vibrations at Γ by perturbation theory in BLYP, for the relaxed crystal."], "structure": {"cell": {"a": 5.635, "b": 5.73, "c": 9.781, "beta": 125.11}, "sites": [["La", "4e", 0.2577, 0.0417, 0.7493], ["Mg", "2a", 0, 0, 0], ["Ti", "2d", 0.5, 0, 0.5], ["O", "4e", 0.1747, 0.0238, 0.2578], ["O", "4e", 0.2609, 0.7015, 0.0426], ["O", "4e", 0.3446, 0.2172, 0.0457]], "relaxed_in": "BLYP", "starting_structure": "a measured one from the Crystallography Open Database"}, "values": {"electronic_permittivity": 5.06, "static_permittivity": 39.4, "refractive_index": 2.249, "birefringence": 0.034, "lowest_optical_vibration_at_Γ_in_cm⁻¹": 80, "highest_vibration_at_Γ_without_the_longitudinal_shift_in_cm⁻¹": 646, "highest_vibration_at_Γ_with_the_longitudinal_shift_in_cm⁻¹": 646}, "notes_on_the_results": {"notes": ["Electronic permittivity ε∞, with the ions held: 5.05 along b, and from 4.99 to 5.14 in the plane of a and c, with a mean of 5.06. Well below the gap and above the vibrations, the mean gives a refractive index of 2.249, and the birefringence is 0.034.", "Born charges in e, as means over directions: La +4.24, Mg +2.51, Ti +5.11, O1 −2.69 (principal values −3.46, −2.64 and −1.99), O2 −2.66 (principal values −3.36, −2.35 and −2.28), O3 −2.69 (principal values −3.60, −2.36 and −2.10).", "Static permittivity, with the ions free and the cell held: 39.0 along b, and from 38.4 to 40.8 in the plane of a and c, with a mean of 39.4. Of the 34.3 that the ions add to the mean, 7.38 comes from the vibration at 141 cm⁻¹ (kinetic energy 59% O and 30% La), 7.30 from that at 153 cm⁻¹ (52% O, 34% La and 11% Ti) and 7.04 from that at 154 cm⁻¹ (55% O, 31% La and 10% Ti). The lowest vibration that adds 0.1 or more is at 87 cm⁻¹ (86% La and 11% Ti), and adds 0.83. The polar vibrations' mean frequency, weighted by what each adds and taken over inverse squares, is 166 cm⁻¹.", "Optical vibrations at Γ, without the longitudinal shift, run from 80 to 646 cm⁻¹, and number 57. The lowest one's kinetic energy is 93% La, and the highest one's 100% O. With the field that a long polar wave brings, the polar vibrations reach 621 cm⁻¹ at most, so the highest frequency is still the 646 of one that isn't polar."]}, "run_times": {"this_calculation": ["Our DFT code, BLYP DFPT Γ-point phonons, permittivity and Born charges with their ground state (20 atoms, 36 k-points, 144-point k-mesh for the field's response in a reduced basis): 3.1 min on 16 vCPUs (AMD EPYC)."]}}